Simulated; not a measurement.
{"formula": "Bi2W2O9", "space_group": "Pbcn", "property": "Seebeck coefficient against doping and temperature", "of": {"carriers": "holes"}, "method": {"name": "Boltzmann equation at a constant relaxation time, on r²SCAN's bands with spin–orbit coupling", "program": "The DFT code and BoltzTraP2 26.3.1", "known_error": "In our only tests with gaps over 1 eV in r²SCAN, on three oxides and TiCoSb, whose gaps reach 2.2 eV, it fell short of all 14 measured coefficients, typically by a third. Our checks add no k-points between the lines that a note describes, so a value can occasionally be off by several times what they show, above all where many bands cross near an edge, as in a supercell."}, "notes": ["Each mass is that of one parabolic band with as many holes and the same conductivity or Seebeck coefficient.", "The values without an axis are for grains of all orientations side by side.", "While one sign of carrier conducts, the coefficient depends on how the relaxation time changes with energy, and not on its length. The second set of values has scattering in proportion to the density of states, which in doped crystals missed measurements by more, nearly always falling short, and sometimes had the wrong sign.", "Doping only moves the Fermi level in the static crystal's bands, which is crude at 10²¹ per cm³. Phonon drag and polarons are left out, and whether the crystal can be so doped or so heated isn't calculated."], "caution": "Some of these results are doubtful; see the notes after them.", "values": {"net_doping_per_cm3": [1e+18, 1e+19, 1e+20, 1e+21], "seebeck_coefficient_microvolt_per_K": {"300 K": [673, 476, 283, 130], "600 K": [783, 584, 387, 200], "900 K": [828, 630, 432, 237]}, "seebeck_coefficient_with_scattering_by_density_of_states_microvolt_per_K": {"300 K": [596, 398, 204, 48], "600 K": [715, 516, 320, 145], "900 K": [782, 584, 386, 200]}, "seebeck_coefficient_by_axis_microvolt_per_K": {"a": {"300 K": [null, null, null, null], "600 K": [null, null, null, null], "900 K": [null, null, null, null]}, "b": {"300 K": [694, 496, 303, 142], "600 K": [800, 602, 404, 215], "900 K": [843, 645, 447, 251]}, "c": {"300 K": [712, 514, 324, 175], "600 K": [821, 623, 425, 233], "900 K": [852, 654, 455, 257]}}, "conductivity_over_relaxation_time_1e18_per_ohm_m_s": {"300 K": [0.0087, 0.087, null, null], "600 K": [0.0054, 0.054, 0.53, 4.8], "900 K": [0.0043, 0.043, 0.43, 4.0]}, "conductivity_over_relaxation_time_by_axis_1e18_per_ohm_m_s": {"a": {"300 K": [null, null, null, null], "600 K": [null, null, null, null], "900 K": [null, null, null, null]}, "b": {"300 K": [0.0064, 0.064, 0.62, 5.1], "600 K": [0.0046, 0.046, 0.46, 4.3], "900 K": [0.004, 0.04, 0.4, 3.8]}, "c": {"300 K": [0.0072, 0.072, 0.71, 6.4], "600 K": [0.0064, 0.064, 0.63, 6.2], "900 K": [0.0059, 0.059, 0.58, 5.7]}}, "fermi_level_below_the_valence_band_top_eV": {"300 K": [-0.14, -0.08, -0.02, 0.06], "600 K": [-0.35, -0.23, -0.11, 0.02], "900 K": [-0.59, -0.41, -0.23, -0.04]}, "conductivity_mass_in_electron_masses": {"300 K": [3.2, 3.2, null, null], "600 K": [5.2, 5.2, 5.3, 5.9], "900 K": [6.5, 6.6, 6.6, 7.0]}, "seebeck_mass_in_electron_masses": {"300 K": [4.0, 4.0, 4.1, 5.0], "600 K": [4.7, 4.7, 4.7, 4.8], "900 K": [4.4, 4.4, 4.4, 4.4]}, "highest_power_factor_over_relaxation_time_1e10_W_per_m_K2_s": {"300 K": null, "600 K": 19, "900 K": 22}, "doping_at_that_power_factor_per_cm3": {"300 K": null, "600 K": 1e+21, "900 K": 1e+21}, "seebeck_coefficient_at_that_power_factor_microvolt_per_K": {"300 K": null, "600 K": 200, "900 K": 237}, "gap_of_these_bands_eV": 2.72}, "structure": {"cell": {"a": 23.837, "b": 5.437, "c": 5.458}, "sites": [["Bi", "8d", 0.1963, 0.2282, 0.134], ["W", "8d", 0.0764, 0.2543, 0.6666], ["O", "4c", 0, 0.6911, 0.25], ["O", "8d", 0.0655, 0.0423, 0.4256], ["O", "8d", 0.0879, 0.4695, 0.9937], ["O", "8d", 0.1514, 0.1809, 0.7269], ["O", "8d", 0.2498, 0.0121, 0.414]], "relaxed_in": "r²SCAN", "starting_structure": "a measured one from the Crystallography Open Database"}, "ground_state": {"method": "r²SCAN", "program": "dft", "energy_above_hull_meV_per_atom": 0, "magnetic_order": "none"}, "notes_on_the_results": {"notes": ["The bands have a gap of 2.72 eV, against a gap of 2.82 eV without spin–orbit coupling.", "The sums count the calculated bands' states within 1.2 eV of the band edges, with BoltzTraP2's limit on the Fermi function's argument (fd._FD_XMAX) set to 60. For the second set, our script finds the mean squared velocity at each energy in bins of 0.005 meV, on up to eight randomly shifted k-meshes.", "BoltzTraP2 interpolated the bands from 603 k-points that symmetry leaves distinct, and misses further points near the edges by about 1 meV. The crystal's lattice planes lie up to 23.8 Å apart, so each k-point near a band edge was put on a line of 16 across the zone, at right angles to those planes. As a check, the sums were repeated with lines of half as many, and with a Fourier series that is smoother from one line to the next, each time with other random shifts. That changes the given tables of Seebeck coefficients and conductivities by 5% or less, with a coefficient's size taken as at least 86 μV/K and at most 500. Any that it changes by over 5%, or doesn't give, is null, as is an axis's coefficient wherever its conductivity is. So is any mass or power factor that rests on one, or itself changes by over 10%, or whose best doping isn't settled.", "The highest power factor is sought among the dopings of 10¹⁷ to 10²¹ per cm³ that give the coefficient the carriers' own sign, and leave the Fermi level within 0.5 eV of the gap. At 600 and 900 K it is still rising at one of those limits.", "The remaining notes are on the crystal's structure and ground state.", "Without spin–orbit coupling, a wide gap in r²SCAN of an oxide of Bi is typically within about 10% of the measured edge of absorption."]}, "run_times": {"this_property": ["r²SCAN+SOC single point with band energies, 3 runs (52 atoms, 18 k-points): from 77 s (bands at 18 k-points) to 4.1 min (bands at 88 k-points) on 16 vCPUs (AMD EPYC), summing to 6.7 min.", "r²SCAN+SOC single point with band energies, 6 runs (52 atoms, 18 k-points): from 4.5 min (bands at 84 k-points) to 10 min (bands at 83 k-points) on 16 vCPUs (Intel Xeon), summing to 46 min.", "BoltzTraP2, band interpolation and Boltzmann transport, 3 runs (52 atoms, 41 bands): from 29 s (335 irreducible k-points) to 1.7 min (603 irreducible k-points) on 4 vCPUs (AMD EPYC), summing to 3.4 min.", "Together these used 14 vCPU-hours."]}}